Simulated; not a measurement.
{"formula": "LiTlHg2S4", "space_group": "I-42m", "property": "effective masses", "method": {"name": "r²SCAN+rVV10 without spin–orbit coupling or phonons, as the bare bands' conductivity masses, averaged over each edge's carriers at 300 K", "program": "The DFT code and BoltzTraP2 26.3.1"}, "notes": ["A carrier's mass is the harmonic mean over directions.", "The distance to the next band is the least at one k-point, among the states within 0.1 eV of the edge.", "Spin–orbit coupling splits a degenerate valence top, and can make the holes' density-of-states mass lighter.", "The remaining notes are on the crystal's structure and ground state.", "Without spin–orbit coupling, a narrow gap in r²SCAN+rVV10 of a compound of Sb, Te, Hg or Tl can be too wide as well as too narrow."], "caution": "Some of these results are doubtful; see the notes after them.", "values": {"electron_mass_mₑ": 0.15, "electron_masses_by_direction_mₑ": {"in the ab plane": 0.14, "along c": 0.16}, "electron_density_of_states_mass_mₑ": 0.13, "effective_density_of_conduction_states_at_300_K_per_cm3": 1.2e+18, "conduction_bottom_at": "Γ", "distance_to_the_next_conduction_band_eV": 2.17, "hole_mass_mₑ": 0.79, "hole_masses_by_direction_mₑ": {"in the ab plane": 0.74, "along c": 0.9}, "hole_density_of_states_mass_mₑ": 1.5, "effective_density_of_valence_states_at_300_K_per_cm3": 4.5e+19, "valence_top_at": "Γ", "distance_to_the_next_valence_band_eV": 0.0}, "structure": {"cell": {"a": 5.802, "c": 11.61}, "sites": [["Li", "2a", 0, 0, 0], ["Tl", "2b", 0, 0, 0.5], ["Hg", "4d", 0, 0.5, 0.25], ["S", "8i", 0.24, 0.24, 0.1198]], "relaxed_in": "r²SCAN+rVV10", "starting_structure": "a calculated one from the Alexandria database"}, "ground_state": {"method": "r²SCAN+rVV10", "program": "dft", "energy_above_hull_meV_per_atom": 20, "magnetic_order": "none"}, "notes_on_the_results": {"notes": ["Two bands meet at the valence top, to within 5 meV.", "The gap of these bands, 0.73 eV, is well under HSE06's with spin–orbit coupling, 1.32, so a light band's mass is probably too light."], "on_the_method": {"known_error": "These bands' gap is far from HSE06's, which our tests don't cover, and a light band's mass can then be off by a factor of two or more."}}, "run_times": {"this_property": ["r²SCAN+rVV10 single point with band energies (8 atoms, 147 k-points, bands at 30 k-points): 11 s on 4 vCPUs (AMD EPYC).", "r²SCAN+rVV10 single point with band energies, 5 runs (8 atoms, 147 k-points): from 7 s (bands at 118 k-points) to 22 s (bands at 320 k-points) on 16 vCPUs, summing to 64 s.", "BoltzTraP2, band interpolation and Boltzmann transport (8 atoms, 4 bands, 570 irreducible k-points): 13 s on 4 vCPUs (Intel Xeon).", "Together these used 19 vCPU-minutes."]}}